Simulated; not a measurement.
{"formula": "NbVMn", "space_group": "Imma", "property": "Bader charges", "method": {"name": "r²SCAN, with Bader's analysis of the density", "program": "our DFT code", "known_error": "In our tests on over 100 crystals, our DFT code's and VASP's mean charges of an element differed by 0.01 e in the median, and by about 0.3 e at most, in perchlorates, where our DFT code's match a calculation with all the electrons."}, "notes": ["A Bader charge is not an oxidation state: in a salt it's usually smaller, and in an alloy it also counts how the atoms share the space.", "Our own script averages the atoms' charges, and gives any maximum of the density on a bond between two like atoms of a non-metal or metalloid to those atoms.", "Electrons between the atoms, as in an electride, count as an atom's unless the density has a maximum there.", "The remaining notes are on the crystal's structure and ground state.", "r²SCAN can give a metal moments that are too large, or that the real one lacks, and can choose the wrong order."], "caution": "The crystal's structure or ground state is in some doubt; see the notes after the results.", "values": {"mean_charges_e": {"Nb": 0.61, "V": 0.21, "Mn": -0.82}, "mean_basin_volumes_Å3": {"Nb": 16.1, "V": 12.4, "Mn": 14.9}}, "structure": {"cell": {"a": 4.947, "b": 5.068, "c": 6.935}, "sites": [["Nb", "4e", 0, 0.25, 0.6271], ["V", "4c", 0.25, 0.25, 0.25], ["Mn", "4a", 0, 0, 0]], "relaxed_in": "r²SCAN", "starting_structure": "a calculated one from the Alexandria database"}, "ground_state": {"method": "r²SCAN", "program": "our DFT code", "energy_above_hull_meV_per_atom": 48, "magnetic_order": "antiferromagnetic"}, "notes_on_the_results": {"notes": ["The remaining notes are on the crystal's structure and ground state.", "In its magnetic order, a distortion strains the crystal by up to 0.4%, which is averaged out in the structure that is given."]}, "run_times": {"this_property": ["Our DFT code, r²SCAN single point with Bader charges (12 atoms, 500 k-points, spin-polarised): 46 s on 16 vCPUs (Intel Xeon)."]}}